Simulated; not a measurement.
{"formula": "Nb4AlC3", "space_group": "P6_3/mmc", "property": "the elastic constants, and the bulk, shear and Young's moduli", "method": {"name": "small strains, starting from the crystal as relaxed in LDA", "program": "our DFT code", "run_in": "LDA", "as_run": ["Our DFT code strained the relaxed crystal, in LDA."], "in_general": "The cell is strained slightly along each independent direction, its atoms are relaxed, and the elastic constants are read from the stresses, in the ground state's own method and magnetic order. The moduli are Hill's means for a dense polycrystal at 0 K. They say how a perfect crystal gives at first, and nothing of when it yields or breaks. Our DFT code, VASP or ABINIT gives the forces and stresses, and our own scripts fit the constants to them. Outside our DFT code they also relax the atoms, and they correct VASP's stress for its cutoff."}, "notes": ["Our DFT code strained the relaxed crystal, in LDA."], "caution": "Some of these results are doubtful; see the notes after them.", "structure": {"cell": {"a": 3.106, "c": 23.965}, "sites": [["Nb", "4e", 0, 0, 0.1571], ["Nb", "4f", "1/3", "2/3", 0.0551], ["Al", "2c", "1/3", "2/3", 0.25], ["C", "2a", 0, 0, 0], ["C", "4f", "1/3", "2/3", 0.6085]], "relaxed_in": "LDA", "starting_structure": "a calculated one from the Materials Project"}, "values": {"bulk_modulus_in_GPa": 239, "shear_modulus_in_GPa": 160, "Young's_modulus_in_GPa": 392}, "notes_on_the_results": {"notes": ["Elastic constants in GPa (atoms relaxed under strains of about 2%, x along a and y in the plane of a and b): C₁₁ = 465, C₁₂ = 138, C₁₃ = 146, C₃₃ = 372, C₄₄ = 176.", "A polycrystal, by Hill's mean: bulk modulus 239 GPa, shear modulus 160 GPa, Young's modulus 392 GPa, Poisson's ratio 0.23.", "A strain moves atoms by up to 0.07 Å, so a constant may depend on the strain's size."]}, "run_times": {"this_calculation": ["Our DFT code, LDA relaxation in a fixed cell for the elastic constants, 5 runs (16 atoms, 1,452 k-points): from 17 s (5 steps) to 83 s (6 steps) on 16 vCPUs (AMD EPYC), summing to 3.3 min.", "Our DFT code, LDA single point for the elastic constants (16 atoms, 1,452 k-points): 8 s on 16 vCPUs (Intel Xeon).", "Together these used 54 vCPU-minutes."]}}